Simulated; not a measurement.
{"formula": "Cu2SiO3", "space_group": "Imm2", "property": "quasiparticle band gap", "method": {"name": "G₀W₀ from r²SCAN with the DFT code's correction for the incomplete basis, without phonons or spin–orbit coupling, but for the values that name the coupling", "program": "The DFT code, with the basis correction from", "known_error": "In our tests on 40 compounds of Cu, G₀W₀ from r²SCAN with the basis correction and the self-energy's diagonal alone missed 26 measured band gaps by 0.3 eV on average (by 14% in the median) and by 0.8 at worst, and was too wide in 6 and too narrow in 20. It lay from 0.19 eV below to 0.78 eV above the 14 measured optical gaps, which excitons can lower, and differed from them by 7% in the median. Spin–orbit coupling was included in those tests."}, "notes": ["For the gap with spin–orbit coupling, each band edge is moved as the coupling moves it in r²SCAN.", "Excitons absorb light below this gap: by some tens of meV in a covalent semiconductor, by up to several tenths of an eV in an oxide, and by 1 to 4 eV where molecular ions or separate groups, such as NO₂⁻ or VO₄³⁻, hold them.", "Coordinates of k are in the reciprocal axes of the conventional cell.", "The remaining notes are on the crystal's structure and ground state.", "r²SCAN binds monovalent Cu in oxides too weakly against divalent Cu and the metal, by about 0.1 eV for each Cu atom in our test against measurement. So it makes Cu₂O unstable against CuO and Cu, though the real one is stable."], "caution": "The crystal's structure or ground state is in some doubt; see the notes after the results.", "structure": {"cell": {"a": 2.834, "b": 10.689, "c": 4.382}, "sites": [["Cu", "4d", 0, 0.278, 0], ["Si", "2a", 0, 0, 0.0418], ["O", "2b", 0, 0.5, 0.341], ["O", "4d", 0, 0.1264, 0.2458]], "relaxed_in": "r²SCAN", "starting_structure": "a guess, made by putting other elements into a known structure and scaling its cell"}, "values": {"band_gap_eV": 2.39, "gap_type": "indirect", "valence_top_at": "zone-boundary point k = (0.5, 0.5, 0.5)", "conduction_bottom_at": "Γ", "least_direct_gap_eV": 2.54, "least_direct_gap_at": "Γ", "numerical_error_eV": 0.25, "quasiparticle_weight_at_valence_top": 0.67, "quasiparticle_weight_at_conduction_bottom": 0.75, "gap_between_the_same_states_in_r²SCAN_eV": 1.01, "gap_between_the_same_states_with_bare_exchange_eV": 11.3, "band_gap_with_spin_orbit_eV": 2.35, "least_direct_gap_with_spin_orbit_eV": 2.52}, "ground_state": {"method": "r²SCAN", "program": "dft", "energy_above_hull_meV_per_atom": 231, "band_gap_eV": 0.94, "magnetic_order": "none"}, "notes_on_the_results": {"notes": ["In r²SCAN the valence-band top lies elsewhere, at the zone-boundary point k = (0, 1, 0). G₀W₀ puts the band there 0.06 eV below its own top.", "On 243 k-points, with the screening and the empty bands cut off at 100 eV, G₀W₀'s gap is an unconverged 2.06 eV between the final edge states. Extrapolating the mesh, from 135 and 243 points, changes that by 0.00 eV. The DFT code's own correction for the incomplete basis, taken from two further runs on that finer mesh, one without it and one with it and with the program's own choice of bands and screening cutoff, changes it by +0.33 eV. An edge lies between the mesh's points, where the correction is interpolated. The numerical error is about ±0.25 eV, mostly from the basis. The basis's share of that error isn't measured for this crystal, but is taken as 40% of the correction, and at least 0.25 eV.", "G₀W₀ more than doubles r²SCAN's gap, so it depends more than usual on that start. In our tests on 14 such crystals (with an extrapolated basis), a start from HSE06 gave 0.1 to 1.3 eV more, with a median of 0.45.", "The compact d levels of Cu converge very slowly with the basis in GW, so where they form a band edge, the gap rests on the DFT code's correction for that basis, and may be off by a few tenths of an eV.", "Spin–orbit coupling changes r²SCAN's gap by under 0.02 eV.", "As is usual, this G₀W₀ takes only the self-energy's diagonal, and linearises the quasiparticle equation. The weights Z are from the runs without the basis correction.", "The DFT code gives the quasiparticle levels and their correction for the basis, and our own scripts extrapolate them in k-points and interpolate them onto a denser mesh of k-points.", "The remaining notes are on the crystal's structure and ground state.", "The crystal's relaxation moved far from the starting structure."]}, "run_times": {"this_property": ["G₀W₀@r²SCAN quasiparticle energies with their ground state (6 atoms, 135 k-points, 181 bands, 100 eV screening cutoff): 35 s on 4 vCPUs (AMD EPYC).", "G₀W₀@r²SCAN quasiparticle energies with their ground state (6 atoms, 243 k-points, 181 bands, 100 eV screening cutoff): 27 s on 16 vCPUs (AMD EPYC).", "r²SCAN single point with band energies, 2 runs (6 atoms, 432 k-points): 11 s (bands at 1 k-point) and 14 s (bands at 71 k-points) on 4 vCPUs (AMD EPYC).", "G₀W₀@r²SCAN quasiparticle energies without the basis correction, with their ground state (6 atoms, 243 k-points, 181 bands, 100 eV screening cutoff): 91 s on 4 vCPUs (Intel Xeon).", "G₀W₀@r²SCAN quasiparticle energies with the basis correction, with their ground state (6 atoms, 243 k-points, 134 bands, 100 eV screening cutoff): 2.0 min on 4 vCPUs (Intel Xeon).", "r²SCAN+SOC single point with band energies (6 atoms, 240 k-points, with a search for the band edges over many further k-points): 9 s on 16 vCPUs (AMD EPYC).", "Together these used 28 vCPU-minutes."]}}